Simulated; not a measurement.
{"series": "recombinative desorption, as the site changes (reaction: CH₃* + H* → CH₄(g); crystal: Si; face: (110); cover of the other sites: H; site's atoms: Ge and Ge)", "what_changes": "the site", "about": "These values are gathered from the members' own records, and the series may have further members that aren't given here. A pair of members is compared in the methods that have both. The methods disagree on it if two put it in opposite orders, each by more than any stated margin, and it's otherwise too close to tell if one is within that margin. Signs are counted likewise. A percentage is null where the mean size is within the margin. Agreement between methods doesn't show that they're right.", "quantities": [{"quantity": "the barrier from the lowest earlier minimum on the surface to the saddle, in eV", "methods_and_checks": ["Plane-wave PAW DFT on slabs in the DFT code, with no zero-point terms. A learned potential proposed the structures, r²SCAN+rVV10 converged them, and any other method is a single point on those. This sort of step missed our check against measurements. Against 6 measured barriers to the desorption of H₂ from Si, Ge and diamond, and of HCl and HBr from Ge, with zero-point terms added and the lowest of our mechanisms for each, r²SCAN+rVV10 was off by 0.33 eV on average (15% of their mean size), and too high in 4. On the same structures the error was 0.34 eV (15%) in HSE06-D3(BJ), 0.43 eV (19%) in rev-vdW-DF2, 0.49 eV (21%) in RPBE. Of 8 differences over 0.3 eV between those cases, r²SCAN+rVV10 had the right sign in 8, and was off by 0.63 eV (39%) on average. Most of the references rest on desorption peaks with an assumed prefactor, and are uncertain by about 15%. The largest misses, on diamond, are each for one mechanism. RPBE has no dispersion term, so can put a state that dispersion binds, as it does a large adsorbed molecule, far too high. The methods' agreement is therefore also counted without it. A value “on a cluster” is a hybrid's on the slab, corrected to the named method on a cluster that is cut from it, and so isn't independent of that hybrid's."], "members": [{"member": "at two bonded surface atoms (Ge–CH₃ and Ge–H)", "r²SCAN+rVV10": 2.61, "CCSD(T) on a cluster": 2.88, "HSE06-D3(BJ)": 2.67, "rev-vdW-DF2": 2.39, "RPBE": 2.44, "ωB97M-V on a cluster": 2.91}, {"member": "at two top atoms that face each other across a trough (Ge–CH₃ and Ge–H)", "note": "Its own record lists a doubt.", "r²SCAN+rVV10": 2.4, "CCSD(T) on a cluster": 2.81, "HSE06-D3(BJ)": 2.48, "rev-vdW-DF2": 2.17, "RPBE": 2.21, "ωB97M-V on a cluster": 2.78}], "agreement": {"margin": 0.03, "all methods but CCSD(T) on a cluster and RPBE and ωB97M-V on a cluster": {"on_each_member's_sign": {"agree": 2, "disagree": 0}, "on_each_pair's_order": {"agree": 1, "disagree": 0}}, "all methods": {"on_each_member's_sign": {"agree": 2, "disagree": 0}, "on_each_pair's_order": {"agree": 1, "disagree": 0}}, "HSE06-D3(BJ) against r²SCAN+rVV10": {"on_each_member's_sign": {"agree": 2, "disagree": 0}, "on_each_pair's_order": {"agree": 1, "disagree": 0}, "mean_difference": 0.07, "mean_absolute_difference_as_percent_of_the_mean_size": 2.8, "mean_absolute_difference_in_changes_between_members_as_percent_of_their_mean_size": 9.5}, "rev-vdW-DF2 against r²SCAN+rVV10": {"on_each_member's_sign": {"agree": 2, "disagree": 0}, "on_each_pair's_order": {"agree": 1, "disagree": 0}, "mean_difference": -0.225, "mean_absolute_difference_as_percent_of_the_mean_size": 9.0, "mean_absolute_difference_in_changes_between_members_as_percent_of_their_mean_size": 4.8}, "CCSD(T) on a cluster against r²SCAN+rVV10": {"on_each_member's_sign": {"agree": 2, "disagree": 0}, "on_each_pair's_order": {"agree": 1, "disagree": 0}, "mean_difference": 0.34, "mean_absolute_difference_as_percent_of_the_mean_size": 13.6, "mean_absolute_difference_in_changes_between_members_as_percent_of_their_mean_size": 66.7}, "RPBE against r²SCAN+rVV10": {"on_each_member's_sign": {"agree": 2, "disagree": 0}, "on_each_pair's_order": {"agree": 1, "disagree": 0}, "mean_difference": -0.18, "mean_absolute_difference_as_percent_of_the_mean_size": 7.2, "mean_absolute_difference_in_changes_between_members_as_percent_of_their_mean_size": 9.5}, "ωB97M-V on a cluster against r²SCAN+rVV10": {"on_each_member's_sign": {"agree": 2, "disagree": 0}, "on_each_pair's_order": {"agree": 1, "disagree": 0}, "mean_difference": 0.34, "mean_absolute_difference_as_percent_of_the_mean_size": 13.6, "mean_absolute_difference_in_changes_between_members_as_percent_of_their_mean_size": 38.1}}}, {"quantity": "the largest rise on the whole way from the reactants to the products, any desorption included, in eV", "methods_and_checks": ["Plane-wave PAW DFT on slabs in the DFT code, with no zero-point terms. A learned potential proposed the structures, r²SCAN+rVV10 converged them, and any other method is a single point on those. This sort of step missed our check against measurements. Against 6 measured barriers to the desorption of H₂ from Si, Ge and diamond, and of HCl and HBr from Ge, with zero-point terms added and the lowest of our mechanisms for each, r²SCAN+rVV10 was off by 0.33 eV on average (15% of their mean size), and too high in 4. On the same structures the error was 0.34 eV (15%) in HSE06-D3(BJ), 0.43 eV (19%) in rev-vdW-DF2, 0.49 eV (21%) in RPBE. Of 8 differences over 0.3 eV between those cases, r²SCAN+rVV10 had the right sign in 8, and was off by 0.63 eV (39%) on average. Most of the references rest on desorption peaks with an assumed prefactor, and are uncertain by about 15%. The largest misses, on diamond, are each for one mechanism. RPBE has no dispersion term, so can put a state that dispersion binds, as it does a large adsorbed molecule, far too high. The methods' agreement is therefore also counted without it. A value “on a cluster” is a hybrid's on the slab, corrected to the named method on a cluster that is cut from it, and so isn't independent of that hybrid's."], "members": [{"member": "at two bonded surface atoms (Ge–CH₃ and Ge–H)", "r²SCAN+rVV10": 2.61, "CCSD(T) on a cluster": 2.88, "HSE06-D3(BJ)": 2.67, "rev-vdW-DF2": 2.39, "RPBE": 2.44, "ωB97M-V on a cluster": 2.91}, {"member": "at two top atoms that face each other across a trough (Ge–CH₃ and Ge–H)", "note": "Its own record lists a doubt.", "r²SCAN+rVV10": 2.4, "CCSD(T) on a cluster": 2.81, "HSE06-D3(BJ)": 2.48, "rev-vdW-DF2": 2.17, "RPBE": 2.21, "ωB97M-V on a cluster": 2.78}], "agreement": {"margin": 0.03, "all methods but CCSD(T) on a cluster and RPBE and ωB97M-V on a cluster": {"on_each_member's_sign": {"agree": 2, "disagree": 0}, "on_each_pair's_order": {"agree": 1, "disagree": 0}}, "all methods": {"on_each_member's_sign": {"agree": 2, "disagree": 0}, "on_each_pair's_order": {"agree": 1, "disagree": 0}}, "HSE06-D3(BJ) against r²SCAN+rVV10": {"on_each_member's_sign": {"agree": 2, "disagree": 0}, "on_each_pair's_order": {"agree": 1, "disagree": 0}, "mean_difference": 0.07, "mean_absolute_difference_as_percent_of_the_mean_size": 2.8, "mean_absolute_difference_in_changes_between_members_as_percent_of_their_mean_size": 9.5}, "rev-vdW-DF2 against r²SCAN+rVV10": {"on_each_member's_sign": {"agree": 2, "disagree": 0}, "on_each_pair's_order": {"agree": 1, "disagree": 0}, "mean_difference": -0.225, "mean_absolute_difference_as_percent_of_the_mean_size": 9.0, "mean_absolute_difference_in_changes_between_members_as_percent_of_their_mean_size": 4.8}, "CCSD(T) on a cluster against r²SCAN+rVV10": {"on_each_member's_sign": {"agree": 2, "disagree": 0}, "on_each_pair's_order": {"agree": 1, "disagree": 0}, "mean_difference": 0.34, "mean_absolute_difference_as_percent_of_the_mean_size": 13.6, "mean_absolute_difference_in_changes_between_members_as_percent_of_their_mean_size": 66.7}, "RPBE against r²SCAN+rVV10": {"on_each_member's_sign": {"agree": 2, "disagree": 0}, "on_each_pair's_order": {"agree": 1, "disagree": 0}, "mean_difference": -0.18, "mean_absolute_difference_as_percent_of_the_mean_size": 7.2, "mean_absolute_difference_in_changes_between_members_as_percent_of_their_mean_size": 9.5}, "ωB97M-V on a cluster against r²SCAN+rVV10": {"on_each_member's_sign": {"agree": 2, "disagree": 0}, "on_each_pair's_order": {"agree": 1, "disagree": 0}, "mean_difference": 0.34, "mean_absolute_difference_as_percent_of_the_mean_size": 13.6, "mean_absolute_difference_in_changes_between_members_as_percent_of_their_mean_size": 38.1}}}, {"quantity": "the reaction energy, in eV", "methods_and_checks": ["Plane-wave PAW DFT on slabs in the DFT code, with no zero-point terms. A learned potential proposed the structures, r²SCAN+rVV10 converged them, and any other method is a single point on those. This sort of step missed our check against measurements. Against 6 measured barriers to the desorption of H₂ from Si, Ge and diamond, and of HCl and HBr from Ge, with zero-point terms added and the lowest of our mechanisms for each, r²SCAN+rVV10 was off by 0.33 eV on average (15% of their mean size), and too high in 4. On the same structures the error was 0.34 eV (15%) in HSE06-D3(BJ), 0.43 eV (19%) in rev-vdW-DF2, 0.49 eV (21%) in RPBE. Of 8 differences over 0.3 eV between those cases, r²SCAN+rVV10 had the right sign in 8, and was off by 0.63 eV (39%) on average. Most of the references rest on desorption peaks with an assumed prefactor, and are uncertain by about 15%. The largest misses, on diamond, are each for one mechanism. RPBE has no dispersion term, so can put a state that dispersion binds, as it does a large adsorbed molecule, far too high. The methods' agreement is therefore also counted without it. A value “on a cluster” is a hybrid's on the slab, corrected to the named method on a cluster that is cut from it, and so isn't independent of that hybrid's."], "members": [{"member": "at two bonded surface atoms (Ge–CH₃ and Ge–H)", "r²SCAN+rVV10": 1.09, "CCSD(T) on a cluster": 1.17, "HSE06-D3(BJ)": 1.1, "rev-vdW-DF2": 0.78, "RPBE": 0.35, "ωB97M-V on a cluster": 1.17}, {"member": "at two top atoms that face each other across a trough (Ge–CH₃ and Ge–H)", "note": "Its own record lists a doubt.", "r²SCAN+rVV10": 1.29, "HSE06-D3(BJ)": 1.37, "rev-vdW-DF2": 1.2, "RPBE": 0.75}], "agreement": {"margin": 0.03, "all methods but CCSD(T) on a cluster and RPBE and ωB97M-V on a cluster": {"on_each_member's_sign": {"agree": 2, "disagree": 0}, "on_each_pair's_order": {"agree": 1, "disagree": 0}}, "all methods": {"on_each_member's_sign": {"agree": 2, "disagree": 0}, "on_each_pair's_order": {"agree": 1, "disagree": 0}}, "HSE06-D3(BJ) against r²SCAN+rVV10": {"on_each_member's_sign": {"agree": 2, "disagree": 0}, "on_each_pair's_order": {"agree": 1, "disagree": 0}, "mean_difference": 0.045, "mean_absolute_difference_as_percent_of_the_mean_size": 3.8, "mean_absolute_difference_in_changes_between_members_as_percent_of_their_mean_size": 35.0}, "rev-vdW-DF2 against r²SCAN+rVV10": {"on_each_member's_sign": {"agree": 2, "disagree": 0}, "on_each_pair's_order": {"agree": 1, "disagree": 0}, "mean_difference": -0.2, "mean_absolute_difference_as_percent_of_the_mean_size": 16.8, "mean_absolute_difference_in_changes_between_members_as_percent_of_their_mean_size": 110.0}, "RPBE against r²SCAN+rVV10": {"on_each_member's_sign": {"agree": 2, "disagree": 0}, "on_each_pair's_order": {"agree": 1, "disagree": 0}, "mean_difference": -0.64, "mean_absolute_difference_as_percent_of_the_mean_size": 53.8, "mean_absolute_difference_in_changes_between_members_as_percent_of_their_mean_size": 100.0}}}]}